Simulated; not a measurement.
{"property": "formation energy and charge levels of a defect in a 2D semiconductor or insulator", "host": "monolayer PdSe₂ (pentagonal)", "formula": "PdSe2", "defect": "Ag on a site of Pd beside a vacancy on a site of Se", "symbol": "Ag_Pd–v_Se", "series": ["Atoms on a site of Pd, beside a vacancy on a site of Se, in monolayer PdSe₂, with what is put in changing", "Monolayers with Ag on the site of a cation beside a vacancy on the site of an anion, with the host changing"], "method": "Plane-wave PAW DFT in our DFT code, on a free-standing monolayer that repeats only in its plane, with no symmetry and no vibrations. r²SCAN+rVV10 made 102 rough relaxations in a cell of 48 sites at one k-point, from different sites, remade bonds, random moves and net spins, and from the lowest neutral shapes among 120 relaxations in the learned potential PET-MAD and in another. r²SCAN+rVV10 relaxed the lowest few at each charge in the main cell of 72 sites at Γ, and HSE06, which has no dispersion here, relaxed the lowest few of those, and each charge's shape at the next. r²SCAN+rVV10 also tried HSE06's lowest. rev-vdW-DF2 relaxed only r²SCAN+rVV10's lowest, or failing that HSE06's. Each of these three functionals has its own lattice, which is held. Forces were brought under 0.025 eV/Å. The charges from −2 to +2 were tried. The screened hybrid is a single point on HSE06's structure. It is r²SCAN with a share of exact exchange that follows the sheet's calculated screening, from 7% at short range to 100% at long range. Spin–orbit coupling is only in the values that name it, which are single points with any moment along the normal. Each listed charge's lowest state in the main cell was tested by our DFT code's search for lower electronic states. A charged cell is corrected to a lone defect by our own form of the dielectric-slab correction (after Komsa and others, Phys. Rev. X 4, 031044), with r²SCAN+rVV10's static polarisabilities and the far atoms' potentials. The large cell has 180 sites.", "lab_check_and_known_error": "This kind missed its lab check for levels, sites and ionisation energies, and passed it for the type of doping. The levels were measured by tunnelling in Mo and W dichalcogenides on substrates, while these sheets are free, and are themselves uncertain by 0.1 to 0.35 eV. With spin–orbit shifts added, HSE06's one-electron levels missed 21 measured depths by 0.30 eV on average (14% of the gap, against a mark of 10%), mostly by being shallower, and ordered 87% of clearly different pairs rightly. Its charge transition levels missed 12 by 0.29 eV (15%), the screened hybrid's by 0.27 (14%), and both ordered only 55% rightly. HSE06 had the measured type of doping in 24 of 26 cases, and the site, shape or spin in 10 of 14, some of them measured on thicker crystals, and two hosts' ionisation energies missed by 3% on average. Before doubtful measurements were set aside those were 25 of 29, 10 of 15 and, for three hosts, 6%. No formation energy was checked against a measurement. In r²SCAN+rVV10, and mostly in Mo and W dichalcogenides, a cell about twice as large moved formation energies and levels by 0.02 eV on average (under 1% of the mean energy or gap), though a shallow carrier's can move by 0.2. In that functional VASP repeated 49 formation energies to 0.02 eV on average (0.7% of their mean size), and 99 levels to under 0.01 eV (0.3% of the gap). In 59 cases from across this kind, a search with three times the starts found an HSE06 state that was over 0.1 eV lower (4% of a typical gap) at 10 of 195 charges, by up to 0.85 eV, though at none in a Mo or W dichalcogenide.", "definitions": "A defect counts as named while its guests stay near their sites and no other atom leaves its own by most of a bond. Other defects of the same atoms, such as swaps, weren't searched in full. Charge transition levels are thermodynamic, between the lowest shapes and spins found at each charge, and include the weakly screened energy of charging a sheet in vacuum. Of the band gaps, only the screened hybrid's and G₀W₀'s have that energy too, so a level just beyond another method's edge (a negative depth) can be inside a free sheet's gap. The screened hybrid's depths can be a few tenths of an eV too large, as its gap is mostly wider than G₀W₀'s and lacks spin–orbit coupling. A substrate or a dielectric would narrow the gap, and make donors and acceptors shallower. A carrier spreads over the cell if its mean weight on the outer half of the atoms is over 60% of that on all. A charge that is only such a carrier isn't counted, and a method that doesn't hold a charge has no value for its levels. A defect that is positive at mid-gap acts as a donor, and one that is negative as an acceptor, while a neutral one may still be a deep trap. There two charges are given where a level lies within 0.1 eV, and a neutral defect's spread carrier counts as given up. The screening length is 2π times the in-plane polarisability. One-electron levels are Kohn–Sham eigenvalues above that method's valence band, aligned by the far atoms with no charge correction. They're among the ten bands on either side of the last filled one, less those that spread over the cell. Without spin or spin–orbit coupling each holds two electrons. HSE06's solid reservoirs have r²SCAN+rVV10's cells, which are scaled to its own minimum unless they hold layers, chains or molecules. In a limit that is rich in one of the host's elements, the monolayer sets the other's, and no further compound is considered. A method in which the monolayer is unstable against its elements has no such limits. Heights count from the bent sheet, and nearest atoms are in Å from the defect's middle, with z along the normal. Moments are Hirshfeld's. A small v is a vacancy.", "notes": ["HSE06 suits metals poorly, so its formation energies that rest on metallic Pd are less sure, though the levels don't rest on that. In HSE06, r²SCAN+rVV10 and rev-vdW-DF2 that metal has a cohesion of about 3.0, 4.4 and 4.0 eV an atom.", "At the charge +2, r²SCAN+rVV10 didn't hold a further hole at the defect.", "In HSE06 the level to the charge -2 lies well inside the conduction band, and isn't listed.", "In HSE06 the charge +1 is stable over less than 0.15 eV, which is within the method's error."], "host_values": {"lattice_constants_Å": {"HSE06": [5.681, 5.846], "r²SCAN+rVV10": [5.642, 5.846], "rev-vdW-DF2": [5.678, 5.882]}, "bonds_in_HSE06_Å": {"Se–Se": [2.37], "Pd–Se": [2.43, 2.44]}, "band_gap_eV": {"HSE06": 2.21, "screened hybrid": 2.8, "r²SCAN+rVV10": 1.61, "rev-vdW-DF2": 1.39, "r²SCAN+rVV10 with spin–orbit coupling": 1.6, "G₀W₀ from r²SCAN, on HSE06's structure": 2.54}, "valence_band_from_the_vacuum_eV": {"HSE06": -5.97, "screened hybrid": -6.3, "r²SCAN+rVV10": -5.61, "rev-vdW-DF2": -5.6, "r²SCAN+rVV10 with spin–orbit coupling": -5.61}, "static_screening_length_in_r²SCAN+rVV10_Å": 28.5, "formation_energy_eV_per_formula_unit": {"HSE06": -1.3, "r²SCAN+rVV10": -0.51, "rev-vdW-DF2": -0.38}}, "formation_energy_when_neutral_eV": {"from fcc Ag, fcc Pd and solid Se (P3_121)": {"HSE06": 3.26, "r²SCAN+rVV10": 2.71, "rev-vdW-DF2": 2.49, "r²SCAN+rVV10 in the large cell": 2.7}, "on the two limits": "They are lower bounds, since a guest's own compounds with the host's elements may form first, which can raise them by several eV.", "Se-rich, with Ag from fcc Ag": {"HSE06": 1.96, "r²SCAN+rVV10": 2.21, "rev-vdW-DF2": 2.1}, "Pd-rich, with Ag from fcc Ag": {"HSE06": 2.61, "r²SCAN+rVV10": 2.46, "rev-vdW-DF2": 2.29}}, "energy_to_part_it_into_its_two_neutral_defects_eV": {"HSE06": 0.67, "r²SCAN+rVV10": 0.63, "rev-vdW-DF2": 0.63}, "charge_with_the_Fermi_level_at_mid_gap": {"HSE06": "0", "screened hybrid": "0", "r²SCAN+rVV10": "0", "rev-vdW-DF2": "0"}, "charges_stable_within_the_gap": {"HSE06": [1, 0, -1], "screened hybrid": [1, 0, -1]}, "charge_transition_levels": [{"transition": "(+1/0)", "from_the_vacuum_eV": {"HSE06": -5.94, "screened hybrid": -5.9, "r²SCAN+rVV10": -5.74, "rev-vdW-DF2": -5.77, "r²SCAN+rVV10 with spin–orbit coupling": -5.74, "r²SCAN+rVV10 in the large cell": -5.73}, "above_the_valence_band_eV": {"HSE06": 0.03, "screened hybrid": 0.4, "r²SCAN+rVV10": -0.13, "rev-vdW-DF2": -0.17, "r²SCAN+rVV10 with spin–orbit coupling": -0.13, "r²SCAN+rVV10 in the large cell": -0.12}, "below_the_conduction_band_eV": {"HSE06": 2.18, "screened hybrid": 2.4, "r²SCAN+rVV10": 1.74, "rev-vdW-DF2": 1.56, "r²SCAN+rVV10 with spin–orbit coupling": 1.74, "r²SCAN+rVV10 in the large cell": 1.73}}, {"transition": "(0/-1)", "from_the_vacuum_eV": {"HSE06": -4.76, "screened hybrid": -4.74, "r²SCAN+rVV10": -4.62, "rev-vdW-DF2": -4.71, "r²SCAN+rVV10 with spin–orbit coupling": -4.62, "r²SCAN+rVV10 in the large cell": -4.61}, "above_the_valence_band_eV": {"HSE06": 1.21, "screened hybrid": 1.56, "r²SCAN+rVV10": 0.99, "rev-vdW-DF2": 0.89, "r²SCAN+rVV10 with spin–orbit coupling": 0.99, "r²SCAN+rVV10 in the large cell": 1.0}, "below_the_conduction_band_eV": {"HSE06": 1.0, "screened hybrid": 1.24, "r²SCAN+rVV10": 0.62, "rev-vdW-DF2": 0.5, "r²SCAN+rVV10 with spin–orbit coupling": 0.62, "r²SCAN+rVV10 in the large cell": 0.61}}], "agreement_of_the_methods": "HSE06, r²SCAN+rVV10 and rev-vdW-DF2 agree on the sign of the formation energy from the elements, and span 0.77 eV, or 24% of the largest. HSE06, screened hybrid, r²SCAN+rVV10 and rev-vdW-DF2 agree on its charge at mid-gap. From the vacuum, the 4 functionals' (+1/0) levels span 0.20 eV, or 9% of HSE06's gap. From the vacuum, the 4 functionals' (0/-1) levels span 0.14 eV, or 6% of HSE06's gap.", "states": [{"charge": 1, "method": "HSE06", "net_spin_μB": 0, "structure": "One Se lies 0.43 Å inwards and 1.09 Å sideways from a site of Se, with 3 Pd at 2.60, 2.84 and 2.99 Å and 1 Ag at 2.64 Å. One Ag lies 0.11 Å along the normal and 0.18 Å sideways from a site of Pd, with 4 Se at 2.47, 2.53, 2.56 and 2.64 Å. A site of Se is empty.", "Bader_charges_e": ["Se -0.51", "Ag +0.39"], "one_electron_levels_in_the_gap_eV": {"HSE06": ["0.93: empty, 69% on Se, 18% on Pd, 13% on Ag", "1.67: empty, 54% on Se, 45% on Pd", "2.00: empty, 57% on Se, 40% on Pd"], "r²SCAN+rVV10 with spin–orbit coupling": ["0.40 (×2): empty", "1.12 (×2): empty"]}, "charge_correction_eV": 0.62, "nearest_atoms": ["Se -0.08 0.59 -0.34", "Ag 0.06 -2.03 -0.16", "Pd 2.72 0.69 0.08", "Pd -0.03 3.55 0.06", "Se -2.22 -2.77 0.65", "Pd -2.68 0.80 -0.19", "Se 0.61 -4.46 -0.77", "Se 2.36 -1.46 -0.88", "Se 2.18 4.24 -0.72", "Se -2.24 2.94 0.78", "Se 3.39 2.94 0.83", "Se -3.40 -1.45 -0.88", "Se 3.45 -2.89 0.66", "Se -0.61 -5.78 0.76"], "next_states_found": [{"higher_by_eV": {"HSE06": 0.02}, "net_spin_μB": 0, "structure": "One Ag lies 0.21 Å along the normal and 0.32 Å sideways from a site of Pd, with 4 Se at 2.50, 2.58, 2.63 and 2.79 Å. A site of Se is empty, and around it Pd–Se is 3.44 Å, against 3.74 Å in the perfect sheet. The two sites are 2.44 Å apart. The sheet bends by 0.2 Å across the cell."}, {"higher_by_eV": {"HSE06": 0.05}, "net_spin_μB": 2, "structure": "One Ag lies 0.10 Å along the normal from a site of Pd, with 3 Se at 2.51 (×2) and 2.65 Å. A site of Se is empty, and around it Pd–Se is 3.03 Å, against 3.60 Å in the perfect sheet. The two sites are 2.43 Å apart. The sheet bends by 0.3 Å across the cell."}]}, {"charge": 0, "method": "HSE06", "net_spin_μB": 1, "structure": "One Ag lies 0.14 Å sideways from a site of Pd, with 3 Se at 2.51, 2.53 and 2.69 Å. A site of Se is empty, and around it Pd–Se is 2.85 Å, against 3.60 Å in the perfect sheet. The two sites are 2.43 Å apart. Of the host's atoms, these have drawn together: Pd–Se from 3.60 to 2.85 Å. The sheet bends by 0.2 Å across the cell.", "largest_moments_μB": ["Se 0.29", "Ag 0.16", "Se 0.13", "Se 0.10", "Se 0.08"], "Bader_charges_e": ["Ag +0.38"], "one_electron_levels_in_the_gap_eV": {"HSE06": ["0.10: up, filled, 72% on Se, 27% on Pd", "0.21: up, filled, 72% on Se, 17% on Pd, 11% on Ag", "1.83: up, empty, 54% on Se, 46% on Pd", "0.05: down, filled, 73% on Se, 26% on Pd", "0.18: down, filled, 72% on Se, 27% on Pd", "0.96: down, empty, 70% on Se, 17% on Ag, 14% on Pd", "1.84: down, empty, 54% on Se, 45% on Pd"], "r²SCAN+rVV10 with spin–orbit coupling": ["0.10: filled", "0.15: filled", "0.25: filled", "0.55: empty", "1.25 (×2): empty"]}, "nearest_atoms": ["Ag 0.29 -1.05 0.01", "Se 0.51 2.23 -0.41", "Pd -2.29 1.82 -0.08", "Se 2.54 -0.42 -0.90", "Se -1.95 -1.82 0.88", "Se 0.93 -3.51 -0.85", "Se -1.88 3.97 0.86", "Pd 3.00 1.71 0.07", "Se -3.03 -0.48 -0.73", "Se 3.73 -1.87 0.56", "Pd 0.27 4.65 0.11", "Se -0.25 -4.79 0.73"], "next_states_found": [{"higher_by_eV": {"HSE06": 0.03}, "net_spin_μB": 1, "structure": "One Ag lies 0.24 Å along the normal and 0.24 Å sideways from a site of Pd, with 4 Se at 2.53, 2.56, 2.72 and 3.00 Å. A site of Se is empty, and around it Pd–Se is 3.20 Å, against 3.74 Å in the perfect sheet. The two sites are 2.44 Å apart. The sheet bends by 0.2 Å across the cell."}]}, {"charge": -1, "method": "HSE06", "net_spin_μB": 0, "structure": "One Ag lies 0.07 Å along the normal and 0.10 Å sideways from a site of Pd, with 3 Se at 2.51 (×2) and 2.79 Å. A site of Se is empty, and around it Pd–Se is 2.80 Å, against 3.60 Å in the perfect sheet. The two sites are 2.43 Å apart. Of the host's atoms, these have drawn together: Pd–Se from 3.60 to 2.80 Å. The sheet bends by 0.3 Å across the cell.", "Bader_charges_e": ["Ag +0.31"], "one_electron_levels_in_the_gap_eV": {"HSE06": ["0.03: filled, 71% on Se, 28% on Pd", "0.11: filled, 72% on Se, 26% on Pd", "0.31: filled, 72% on Se, 27% on Pd", "0.62: filled, 70% on Se, 17% on Ag, 14% on Pd", "1.94: empty, 54% on Se, 46% on Pd"], "r²SCAN+rVV10 with spin–orbit coupling": ["0.01 (×2): filled", "0.10 (×2): filled", "0.28 (×2): filled", "0.59 (×2): filled", "1.36 (×2): empty"]}, "charge_correction_eV": 0.67, "nearest_atoms": ["Ag 0.28 -1.15 -0.18", "Se 0.50 2.42 -0.34", "Pd -2.24 1.94 -0.02", "Se 2.46 -0.23 -1.03", "Se -1.91 -1.78 0.87", "Se 0.97 -3.62 -1.29", "Se -1.83 4.09 0.92", "Pd 2.97 1.84 0.05", "Se -3.01 -0.36 -0.67", "Se 3.68 -1.78 0.31", "Se -0.18 -4.68 0.49", "Pd 0.29 4.82 0.13"], "next_states_found": [{"higher_by_eV": {"HSE06": 0.07}, "net_spin_μB": 0, "structure": "One Ag lies 0.91 Å inwards and 0.97 Å sideways from a site of Se, with 3 Se at 2.50, 2.57 and 2.79 Å and 1 Pd at 2.87 Å. A site of Pd is empty, and around it Se–Se is 3.50 and 3.82 Å, against 3.33 and 3.55 Å in the perfect sheet. The two sites are 2.44 Å apart. The sheet bends by 0.2 Å across the cell."}]}], "lowest_neutral_shapes_of_the_search": [{"method": "r²SCAN+rVV10, roughly, in the small cell", "above_the_lowest_eV": 0.0, "net_spin_μB": 1, "structure": "One Ag lies 0.12 Å sideways from a site of Pd, with 3 Se at 2.51, 2.53 and 2.68 Å. A site of Se is empty, and around it Pd–Se is 2.78 Å, against 3.58 Å in the perfect sheet. The two sites are 2.43 Å apart. Of the host's atoms, these have drawn together: Pd–Se from 3.58 to 2.78 Å. The sheet bends by 0.2 Å across the cell."}, {"method": "r²SCAN+rVV10, roughly, in the small cell", "above_the_lowest_eV": 0.1, "net_spin_μB": 1, "structure": "One Ag lies 0.25 Å along the normal and 0.21 Å sideways from a site of Pd, with 4 Se at 2.52, 2.55, 2.71 and 3.00 Å. A site of Se is empty, and around it Pd–Se is 3.21 Å, against 3.75 Å in the perfect sheet. The two sites are 2.44 Å apart. The sheet bends by 0.3 Å across the cell."}, {"method": "r²SCAN+rVV10, roughly, in the small cell", "above_the_lowest_eV": 0.16, "net_spin_μB": 1, "structure": "One Ag lies 1.10 Å inwards and 0.93 Å sideways from a site of Se, with 3 Se at 2.49, 2.56 and 2.83 Å and 1 Pd at 2.80 Å. A site of Pd is empty, and around it Se–Se is 3.49 and 3.55 Å, against 3.34 and 3.55 Å in the perfect sheet. The two sites are 2.45 Å apart. The sheet bends by 0.2 Å across the cell."}, {"method": "r²SCAN+rVV10, roughly, in the small cell", "above_the_lowest_eV": 0.91, "net_spin_μB": 3, "structure": "One Ag lies 0.12 Å along the normal and 0.14 Å sideways from a site of Pd, with 4 Se at 2.54 (×2), 2.70 and 3.12 Å. A site of Se is empty, and around it Pd–Se is 3.46 Å, against 3.75 Å in the perfect sheet. The two sites are 2.45 Å apart. The sheet bends by 0.3 Å across the cell."}], "run_times": ["r²SCAN+rVV10 single point in our DFT code (48 atoms): 26 s on 4 vCPUs (AMD EPYC).", "r²SCAN+rVV10 rough relaxations of the search, up to eight in turn, in our DFT code, 22 runs (47 atoms): 57 to 2,649 s each on 4 vCPUs (AMD EPYC, Intel Xeon).", "relaxations with a learned potential, and not DFT (47 atoms): 18 s on one shared H100.", "relaxations with the learned potential PET-MAD, and not DFT (47 atoms): 148 s on 16 vCPUs (AMD EPYC).", "r²SCAN+rVV10 single point in our DFT code, 6 runs (71 to 72 atoms): 26 to 83 s each on 16 vCPUs (AMD EPYC).", "r²SCAN+rVV10 relaxation in our DFT code, 18 runs (71 atoms): 54 to 423 s each on 16 vCPUs (AMD EPYC, Intel Xeon).", "HSE06 single point in our DFT code (72 atoms): 16 s on one H200.", "HSE06 relaxation in our DFT code, 3 runs (71 atoms): 13 to 21 s each on one H100.", "HSE06 relaxation in our DFT code, 15 runs (71 atoms): 11 to 26 s each on one H200.", "HSE06 search for a lower electronic state in our DFT code, 4 runs (71 atoms): 27 to 35 s each on one H200.", "HSE06 search for a lower electronic state in our DFT code, in which at least one calculation stopped for want of memory (71 atoms): 3,574 s on 16 vCPUs (Intel Xeon).", "HSE06 search for a lower electronic state in our DFT code (71 atoms): 1,525 s on 60 vCPUs (Intel Xeon).", "r²SCAN+rVV10 search for a lower electronic state in our DFT code, 8 runs (71 atoms): 107 to 587 s each on 16 vCPUs (AMD EPYC, Intel Xeon).", "screened hybrid single point in our DFT code (72 atoms): 26 s on one H200.", "screened hybrid single point with a search for a lower electronic state in our DFT code, 3 runs (71 atoms): 35 to 70 s each on one H200.", "rev-vdW-DF2 single point in our DFT code (72 atoms): 23 s on 16 vCPUs (AMD EPYC).", "rev-vdW-DF2 relaxation with a search for a lower electronic state in our DFT code, 4 runs (71 atoms): 58 to 99 s each on 16 vCPUs (AMD EPYC).", "r²SCAN+rVV10 spin–orbit single point in our DFT code (72 atoms): 11 s on one H200.", "r²SCAN+rVV10 spin–orbit single point with a search for a lower electronic state in our DFT code, 4 runs (71 atoms): 16 to 32 s each on one H200.", "r²SCAN+rVV10 single point in our DFT code (180 atoms): 16 s on one H200.", "r²SCAN+rVV10 relaxation in our DFT code, 4 runs (179 atoms): 20 to 39 s each on one H200.", "HSE06 search for a lower electronic state in our DFT code, 3 runs (71 atoms): 1,113 to 2,240 s each on 16 vCPUs (AMD EPYC, AMD EPYC 9755, Intel Xeon).", "screened hybrid single point with a search for a lower electronic state in our DFT code (71 atoms): 71 s on one H100."]}